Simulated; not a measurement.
{"formula": "TmVO4", "space_group": "I4_1/amd", "property": "orbital make-up of the electronic states", "method": {"name": "r²SCAN, with Löwdin's projections of the states", "program": "our DFT code", "known_error": "In our tests on 61 crystals, our DFT code and VASP agreed within 0.05 eV on a centre and 1 point on a share nine times in ten, but another choice of orbitals often changes a share by 10 to 60% of itself, and typically moves a centre by 0.1 eV, or by 0.3 for an early metal's d and 0.7 for a metal's p."}, "notes": ["Our DFT code projects the states on free atoms' orbitals, made orthogonal by Löwdin's method, and our own script averages over energy, so counts and shares are approximate.", "A shell's centre is the mean energy of the middle 80% of its filled states, over all its element's atoms, and its marks are the means around their 10% and 90% points. Its count includes its share of the bonds, so a formally empty shell has one too.", "What a shell has below the lowest energy that is counted, as in the 2s bands of N, O and F, is left out, so its count can be short.", "Energies are from the valence-band top, and states are counted down to −12 eV. A shell may have gaps between its marks, so its centre is a mean and needn't be a level. Weight in a distant band can pull a mark far out, and the centre too.", "The shares of the highest filled and the lowest empty state are means over any states that are degenerate with them. Those within 0.3 eV can differ, since a flatter band nearby can outweigh that state.", "The rest of the states lies in shells that aren't named, such as most elements' outer s, or in no orbital, as between the atoms. Most metals' empty p shells aren't projected on, so their neighbours' counts and shares take in part of that weight.", "The d shell of Tm is wide enough to take in part of the neighbours' states, so its weight in the filled states can be too high.", "The remaining notes are on the crystal's structure and ground state.", "Tm is calculated as trivalent, with its 4f electrons held in the core, so their moment and levels are left out. Its PAW file is pslibrary's, regenerated with an added f projector that was set by agreement with VASP.", "Tm's empty 4f level may really lie below the conduction band, and narrow the gap.", "The gap in r²SCAN is usually too narrow, unless a real 4f level lies inside it."], "values": {"filled_shells": {"Tm 5d": {"electrons_per_atom": 1.1, "centre_eV": -2.68, "lower_mark_eV": -3.9, "upper_mark_eV": -1.1}, "V 3d": {"electrons_per_atom": 2.9, "centre_eV": -3.07, "lower_mark_eV": -4.0, "upper_mark_eV": -1.9}, "O 2p": {"electrons_per_atom": 4.8, "centre_eV": -2.0, "lower_mark_eV": -3.8, "upper_mark_eV": -0.5}}, "shares_within_0.3_eV_of_the_valence_band_top_percent": {"O 2p": 98, "Tm 5d": 1, "the rest": 1}, "shares_within_0.3_eV_of_the_conduction_band_bottom_percent": {"V 3d": 70, "Tm 5d": 16, "O 2p": 13, "the rest": 1}, "shares_of_the_highest_filled_state_percent": {"O 2p": 99, "the rest": 1}, "shares_of_the_lowest_empty_state_percent": {"V 3d": 72, "Tm 5d": 19, "O 2p": 8}}, "structure": {"origin_choice": 2, "cell": {"a": 7.026, "c": 6.214}, "sites": [["Tm", "4a", 0, 0.75, 0.125], ["V", "4b", 0, 0.25, 0.375], ["O", "16h", 0, 0.0639, 0.199]], "relaxed_in": "r²SCAN", "starting_structure": "a calculated one from the Materials Project"}, "ground_state": {"method": "r²SCAN", "program": "our DFT code", "energy_above_hull_meV_per_atom": 0, "magnetic_order_without_4f_moments": "none"}, "run_times": {"this_property": ["Our DFT code, r²SCAN single point with density of states (12 atoms, 6×6×6 k-mesh, 12×12×12 k-mesh for the density of states): 11 s on 16 vCPUs (AMD EPYC)."]}}